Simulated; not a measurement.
{"formula": "Ca8Bi4H2O", "space_group": "I4/mmm", "property": "spin–orbit splittings at the band edges", "method": {"name": "r²SCAN with spin–orbit coupling", "program": "dft", "known_error": "In our tests on 11 semiconductors with no atom heavier than tellurium, r²SCAN's split-off energies were typically 5% under the measured ones (in Carrier and Wei, arXiv:cond-mat/0403409), while its gaps are usually too narrow, and its spin splittings have had only one test against measurement (Sakano et al., arXiv:1205.3005)."}, "notes": ["The bands, and so the gap, were made self-consistent with spin–orbit coupling, with no atom moved.", "The crystal has an inversion, which with time reversal keeps every level twofold, so no band's spins are split.", "Coordinates of k are in the reciprocal axes of the conventional cell.", "The remaining notes are on the crystal's structure and ground state.", "Without spin–orbit coupling, the gap in r²SCAN+rVV10 of a compound of Pb, Bi or Po can be far wider than the real one, as it is in PbTe and Bi₂Te₃.", "With spin–orbit coupling a gap in r²SCAN+rVV10 is usually too narrow, so it needn't be nearer the real one than the gap without."], "caution": "Some of these results are doubtful; see the notes after them.", "structure": {"cell": {"a": 4.672, "c": 34}, "sites": [["Ca", "4c", 0, 0.5, 0], ["Ca", "4d", 0, 0.5, 0.25], ["Ca", "4e", 0, 0, 0.0811], ["Ca", "4e", 0, 0, 0.3384], ["Bi", "4e", 0, 0, 0.1779], ["Bi", "4e", 0, 0, 0.432], ["O", "2a", 0, 0, 0], ["H", "4e", 0, 0, 0.2713]], "relaxed_in": "r²SCAN+rVV10", "starting_structure": "a calculated one, made by putting other elements into a structure from the Materials Project or the Crystallography Open Database and relaxing it with the learned potential PET-OMat"}, "values": {"r²SCAN_gap_without_the_coupling_eV": 1.03, "r²SCAN_gap_with_the_coupling_eV": 0.59, "valence_top_at": "zone-boundary point k = (0, 0, 1)", "conduction_bottom_at": "zone-boundary point k = (0.5, 0.5, 0)", "valence_spin_splitting_meV": 0, "valence_spin_splitting_coefficient_α_eV_Å": 0, "conduction_spin_splitting_meV": 0, "conduction_spin_splitting_coefficient_α_eV_Å": 0}, "ground_state": {"method": "r²SCAN+rVV10", "program": "dft", "energy_above_hull_meV_per_atom": 3, "magnetic_order": "none"}, "notes_on_the_results": {"notes": ["In so narrow a gap the coupling may have inverted the bands, which this calculation doesn't check.", "Without the coupling, the valence edge at the zone-boundary point k = (0, 0, 1) has three levels within 165 meV. With it, the second pair of levels there lies 102 meV lower than the first, and the third 340 meV lower. The closest fit to one threefold level has a split-off energy of 264 meV. That doesn't count as a value, since without the coupling another level lies only 234 meV beyond them, and may be among those pairs.", "Without the coupling, the conduction edge isn't a threefold level that lies clear of the other bands, so it gets no split-off energy."]}, "run_times": {"this_property": ["r²SCAN single point, 2 runs (15 atoms): 5 s (25 k-points) and 15 s (128 k-points) on 4 vCPUs (AMD EPYC).", "r²SCAN single point with band energies, 2 runs (15 atoms, 25 k-points): 17 s (bands at 30 k-points) and 98 s (bands at 49 k-points) on 4 vCPUs.", "r²SCAN+SOC single point with band energies (15 atoms, 25 k-points, with a search for the band edges over many further k-points): 35 s on 16 vCPUs (Intel Xeon).", "Together these used 18 vCPU-minutes."]}}